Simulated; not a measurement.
{"step": "BHCl2* → BHCl* + Cl*", "face": "Rh(100)", "about": "Part of a network of reactions for the thermal atomic layer deposition of Rh on itself. The slab was cut from the crystal at rev-vdW-DF2's lattice (a = 3.811 Å), and is 7.6 Å thick, with its lowest 60% of atoms held. In rev-vdW-DF2 its surface energy is 14% above that of the lowest face that was tried, (111). In rev-vdW-DF2's tests of this slab with Cl, CO and an adatom, a finer k-mesh than the energies' moved an energy of adsorption by up to 0.01 eV (0.6%), a wider cell (where the site was the same) by 0.007 eV (0.4%), and more held layers by 0.02 eV (1.1%), where the percentages are of those energies' mean size.", "method": "Plane-wave PAW DFT in our DFT code. rev-vdW-DF2 made the structures and vibrations, from starts that learned potentials proposed, and r²SCAN+rVV10, optB88-vdW and RPBE are single points on those structures. optB88-vdW is close kin to rev-vdW-DF2, so their agreement shows little, and RPBE has no dispersion, so it binds large fragments too weakly. A star marks what is adsorbed. Each fragment is alone in its cell on a clean face, where a film that grows is crowded and rough. Energies are electronic, with no zero-point energy unless they say so. The slab is Rh80, with its lowest 48 atoms held, in a cell of 1.16 nm² by 22.5 Å, with a dipole correction. Its k-mesh is 2×2 shifted for structures and 3×3 for energies, which are extrapolated from a Gaussian smearing of 0.2 eV. Each energy had a search for lower electronic states. rev-vdW-DF2's also tested for a magnet, and the other methods have spin only where it found one. Wavenumbers are with the slab held still, so by the reduced mass the stretch of a bond to one of its atoms is too low, by up to about half where that atom is much the lighter. Reactants and products are each at their lowest found, and apart, from runs that aren't among those timed here. Free molecules and solids were relaxed in rev-vdW-DF2 too, in cells and meshes of their own, and each method has one cutoff for them and the slab. Atoms count as bonded within 1.22 times the sum of their covalent radii plus 0.1 Å, and hollows of different stacking aren't told apart.", "search": "The learned potential PET-MAD began 18 scans and 40 guesses with the bonds half made, and refined the lowest, which it also tried at 24 other places. Another learned potential climbed from 32 copies of the lowest tops. DFT tried 4 of the lowest paths, and a lower one may exist. Moves between sites and conformers are taken to be faster than the step. One calculator jumped between all these structures, which is the likely cause of any warning on its trajectory's energy.", "known_errors": ["Against 15 barriers of small molecules on Ru, Rh, Ir and NiAl, derived from measurements (three are those of functionals that match molecular beams, one of them RPBE), the mean absolute error was 0.41 eV (46% of the mean size) in rev-vdW-DF2, 0.50 (55%) in r²SCAN+rVV10, 0.35 (39%) in optB88-vdW and 0.16 (18%) in RPBE. On average rev-vdW-DF2 put the 7 from the gas 0.56 eV (77%) too low, the 5 splittings on the surface 0.29 eV (31%) too low and the 3 recombinations 0.28 eV (22%) too high. In rev-vdW-DF2, 29 differences between them of over 0.2 eV (0.87 on average) were 58% off, and 86% had the right sign. So rev-vdW-DF2 missed our pass mark (0.2 eV and 25%, with differences under 50% off and 85% right in sign). RPBE met it. Trends between faces are barely tested. No measured case had a halogen, a precursor or a large ligand, or was on Mo or a silicide.", "A random 162 steps were searched again on PET-MAD alone, about three times as hard and from another seed. In rev-vdW-DF2 its top was over 0.1 eV lower (about 14% of a typical barrier) in 24, and that much higher in 11. Only 10 of the lower ones were converged saddles that lead to the products, and those were at most 0.5 eV lower.", "As a test of the program alone, VASP made r²SCAN+rVV10 single points on the same structures for 1099 steps of smaller fragments without spin. Its barriers differed from our DFT code's by a mean 0.004 eV (0.6% of their mean size), and by at most 0.03."], "outcome": "The top is a saddle that was converged on DFT's forces, with a negative curvature along its mode. DFT relaxations from its two sides gave the structures before and after it. Those could stop at 0.05 eV/Å, so either may be a shelf and no true minimum.", "top_above_the_reactants_eV": {"rev-vdW-DF2": 0.0, "r²SCAN+rVV10": 0.0, "optB88-vdW": 0.0, "RPBE": 0.0, "range": "0.00 eV, of values near zero (0.00 eV without RPBE)"}, "top_above_the_free_molecule_eV": {"rev-vdW-DF2": -1.95, "r²SCAN+rVV10": -2.33, "optB88-vdW": -1.86, "RPBE": -0.92, "range": "1.41 eV, 80% of their mean size (0.47 eV without RPBE)", "signs": "agree"}, "reaction_energy_eV": {"rev-vdW-DF2": -0.58, "r²SCAN+rVV10": -0.71, "optB88-vdW": -0.57, "RPBE": -0.31, "range": "0.40 eV, 74% of their mean size (0.14 eV without RPBE)", "signs": "agree"}, "rates": {"about": "By transition-state theory, at kT/h over the highest in free energy of the top and the two sides, with no tunnelling, diffusion or count of equivalent paths. Where two fragments meet, a constant is per site, and is to be multiplied by both coverages. The adsorbate's atoms vibrate harmonically on a rigid slab, with imaginary modes and those under 50 cm⁻¹ raised to that, which understates the entropy of what is loosely bound.", "°C": [200, 300, 400], "forward": {"rev-vdW-DF2_zero_point_change_to_the_top_eV": -0.02, "rev-vdW-DF2_prefactor_over_the_top_at_300_°C_per_s": "3.7e+12", "log10_rate_constant_per_s": {"rev-vdW-DF2": [12.7, 12.7, 12.7], "r²SCAN+rVV10": [12.7, 12.7, 12.7], "optB88-vdW": [12.7, 12.7, 12.7], "RPBE": [12.7, 12.7, 12.7], "range": [0.0, 0.0, 0.0], "range_without_RPBE": [0.0, 0.0, 0.0]}}, "backward": {"rev-vdW-DF2_zero_point_change_to_the_top_eV": -0.03, "rev-vdW-DF2_prefactor_over_the_top_at_300_°C_per_s": "6.7e+12", "log10_rate_constant_per_s": {"rev-vdW-DF2": [6.9, 8.0, 8.7], "r²SCAN+rVV10": [5.5, 6.8, 7.7], "optB88-vdW": [7.1, 8.1, 8.8], "RPBE": [9.8, 10.3, 10.7], "range": [4.3, 3.5, 3.0], "range_without_RPBE": [1.6, 1.3, 1.1]}}, "from_the_gas": {"about": "Of an ideal gas that is trapped at every collision, and then either leaves or takes this step, on 15 sites a nm².", "collisions_per_site_and_s_at_10_Pa": [8900.0, 8100.0, 7400.0], "log10_chance_per_collision": {"rev-vdW-DF2": [0.0, 0.0, 0.0], "r²SCAN+rVV10": [0.0, 0.0, 0.0], "optB88-vdW": [0.0, 0.0, 0.0], "RPBE": [0.0, 0.0, 0.0], "range": [0.0, 0.0, 0.0], "range_without_RPBE": [0.0, 0.0, 0.0]}}}, "in_rev-vdW-DF2": {"apart": {"BHCl2*": "Cl to 2 Rh; B to 2 Rh; H to 1 Rh", "BHCl*": "B to 2 Rh; Cl to 2 Rh", "Cl*": "Cl to 4 Rh"}, "along_the_path": {"before": {"eV_against_the_top_on_the_structures_mesh": 0.0, "parting_Cl1–B2_Å": 2.03, "bonded": "Cl to 2 Rh; B to 2 Rh; H to 1 Rh"}, "top": {"eV_against_the_top_on_the_structures_mesh": 0.0, "parting_Cl1–B2_Å": 2.2, "bonded": "Cl to 2 Rh; B to 2 Rh; H to 1 Rh"}, "after": {"eV_against_the_top_on_the_structures_mesh": -1.54, "parting_Cl1–B2_Å": 5.4, "bonded": "Cl to 4 Rh; B to 4 Rh; H to 2 Rh"}}, "at_the_top": {"bonds_to_the_slab_Å": {"Cl1–Rh(s)": [2.42, 2.45], "B2–Rh(s)": [2.08, 2.15], "H3–Rh(s)": [1.66]}, "own_bonds_Å": {"Cl1–B2": 2.2, "B2–H3": 1.43, "B2–Cl4": 1.78}, "bader_charge_e": -0.24, "bader_charges_e": {"Cl1": -0.41, "B2": 1.04, "H3": -0.22, "Cl4": -0.65}, "work_function_eV": {"clean": 5.37, "with_it": 5.4}, "d_band_centre_of_the_bonded_atoms_when_clean_eV": -1.69, "largest_move_of_a_slab_atom_Å": 0.14, "wavenumbers_cm-1": "158i 61 74 132 144 205 271 401 513 775 1005 1777", "structure_Å": "Cl1 0.00 0.00 2.02; B2 -2.18 0.04 1.69; H3 -2.36 -1.38 1.78; Cl4 -2.87 0.65 3.21; Rh(s) 0.28 1.39 0.06; Rh(s) 0.30 -1.43 0.06; Rh(s) -2.42 1.30 0.04; Rh(s) -2.46 -1.40 0.13"}}, "notes": ["Past the top further bonds part, to give BCl* + Cl* + H*, so the path doesn't end at the equation's products, and any backward rate follows only from detailed balance.", "No barrier was sought between the gas and its adsorbed state."], "run_times": ["a search for a fragment's poses with the learned potential PET-MAD (84 atoms): 768 s on 16 vCPUs (AMD EPYC).", "a search for a step's saddles with the learned potential PET-MAD (84 atoms): 709 s on 16 vCPUs (Intel Xeon).", "rev-vdW-DF2 search for a saddle and its ends in our DFT code, with the learned potential PET-MAD choosing the steps, 2 runs (84 atoms): 715 to 3,104 s each on 16 vCPUs (AMD EPYC, Intel Xeon).", "rev-vdW-DF2 relaxation of a slab in our DFT code (80 atoms): 67 s on 16 vCPUs (Intel Xeon).", "rev-vdW-DF2 single point on a slab in our DFT code, with a search for lower electronic states, 3 runs (80 to 84 atoms): 26 to 531 s each on 16 vCPUs (AMD EPYC, Intel Xeon).", "r²SCAN+rVV10 single point on a slab in our DFT code, with a search for lower electronic states, 2 runs (80 to 84 atoms): 309 to 362 s each on 16 vCPUs (Intel Xeon).", "optB88-vdW single point on a slab in our DFT code, with a search for lower electronic states, 2 runs (80 to 84 atoms): 77 to 98 s each on 16 vCPUs (Intel Xeon).", "RPBE single point on a slab in our DFT code, with a search for lower electronic states, 2 runs (80 to 84 atoms): 41 to 70 s each on 16 vCPUs (AMD EPYC, Intel Xeon).", "searches for saddles and their ends with a learned potential, and not DFT (84 atoms): 21 s on one shared H100.", "rev-vdW-DF2 force constants of an adsorbate by finite differences in our DFT code (84 atoms): 433 s on 16 vCPUs (AMD EPYC)."]}